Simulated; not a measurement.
{"formula": "Ca2SnS4", "space_group": "Cmmm", "property": "lattice thermal conductivity", "of": {"temperature_K": 600}, "method": {"name": "the phonons' Boltzmann equation with three-phonon, four-phonon and isotope scattering, and wave-like tunnelling between branches, on forces from r²SCAN+rVV10", "program": "The DFT code, phono3py 4.13 and FourPhonon 1.3, with our own scripts for the force constants", "known_error": "In our test of r²SCAN near 300 K on 44 crystals that are bonded in three dimensions, it lay typically 13% above single crystals' measured values and 50% above polycrystals', and one in ten was off by a factor of 2."}, "notes": ["The crystal is taken as perfectly ordered, and any mixing of its elements on one kind of site, as in a solid solution, would usually lower the conductivity, and greatly if their masses differ widely.", "The conductivity is a mean over directions, for the perfect lattice as it is at 0 K, whether or not that survives to this temperature.", "The force constants were fitted to the forces in 148 randomly displaced supercells, with Born charges found by perturbation theory with r²SCAN.", "The strongest bonds set the cubic forces' share, which says little of a loosely held atom.", "The carriers' medians are weighted by the heat that each mode carries, and that of the free path needn't be the product of the other two. These medians follow whichever modes still carry the heat, so more scattering can raise them.", "Branches are counted from the lowest at each wavevector.", "The phonons' mesh has 1,530 wavevectors, and a listed mode's share of the heat is that of all its equivalent wavevectors together. The modes nearest Γ also stand for the longer waves that the mesh misses, so their shares, and those of the lowest frequencies, depend on the mesh.", "Tunnelling between branches is in the conductivity, and is left out of the shares of the heat and of the medians.", "An element's sites are numbered in the order in which the structure lists them.", "Wavevectors q are in the reciprocal axes of the conventional cell. After ≡ comes the shortest equivalent one.", "The values leave out spin–orbit coupling.", "The remaining notes are on the crystal's structure and ground state.", "The gap in r²SCAN+rVV10 is typically 20 to 30% too narrow, by our tests."], "caution": "Some of these results are doubtful; see the notes after them.", "structure": {"cell": {"a": 8.091, "b": 11.235, "c": 3.836}, "sites": [["Ca", "4e", 0.25, 0.25, 0], ["Sn", "2c", 0.5, 0, 0.5], ["S", "4g", 0.2807, 0, 0], ["S", "4j", 0, 0.2699, 0.5]], "relaxed_in": "r²SCAN+rVV10", "starting_structure": "a calculated one from the Materials Project"}, "values": {"conductivity_W_per_m_K": 3.1, "conductivity_by_axis_W_per_m_K": {"a": 2.6, "b": 2.4, "c": 4.4}, "isotopically_pure_conductivity_W_per_m_K": 3.1, "conductivity_in_100_nm_grains_W_per_m_K": 2.4, "conductivity_by_axis_within_one_100_nm_grain_W_per_m_K": {"a": 2.0, "b": 1.8, "c": 3.4}, "frequency_below_which_heat_is_carried_in_100_nm_grains_cm-1": {"50%": 85, "90%": 204}, "percent_of_heat_by_the_lowest_three_branches_in_100_nm_grains": 57, "lattice_thermal_diffusivity_mm2_per_s": 1.9, "isochoric_heat_capacity_MJ_per_m3_K": 1.63, "heat_carriers": {"median_free_path_nm": 11, "median_speed_km_per_s": 2.7, "median_lifetime_ps": 4.5, "percent_of_heat_capacity_that_carries_half_the_heat": 2.2}, "frequency_below_which_heat_is_carried_cm-1": {"50%": 63, "90%": 177}, "percent_of_heat_by_frequency_cm-1": {"0 to 25": 17, "25 to 50": 24, "50 to 75": 17, "75 to 100": 10, "100 to 125": 10, "125 to 150": 8, "150 to 175": 4, "175 to 200": 2, "200 to 225": 2, "225 to 250": 2, "over 250": 3}, "percent_of_heat_by_branch": {"1": 27, "2": 19, "3": 21, "4": 6, "5": 8, "6": 5, "7 to 21": 14}, "modes_that_carry_the_most_heat": [{"branch": 1, "at": "q = (0, 0, 1/17)", "equivalent_wavevectors": 2, "frequency_cm-1": 14, "speed_km_per_s": 2.8, "lifetime_ps": 200, "percent_of_heat": 3.1}, {"branch": 1, "at": "q = (0, 1/5, 0)", "equivalent_wavevectors": 2, "frequency_cm-1": 16, "speed_km_per_s": 2.7, "lifetime_ps": 140, "percent_of_heat": 2.4}, {"branch": 1, "at": "q = (1/9, 0, 1/17)", "equivalent_wavevectors": 4, "frequency_cm-1": 19, "speed_km_per_s": 2.7, "lifetime_ps": 98, "percent_of_heat": 2.3}, {"branch": 1, "at": "q = (1/9, 0, 0)", "equivalent_wavevectors": 2, "frequency_cm-1": 13, "speed_km_per_s": 2.8, "lifetime_ps": 160, "percent_of_heat": 2.0}, {"branch": 2, "at": "q = (0, 1/5, 0)", "equivalent_wavevectors": 2, "frequency_cm-1": 17, "speed_km_per_s": 2.7, "lifetime_ps": 120, "percent_of_heat": 2.0}, {"branch": 3, "at": "q = (0, 0, 1/17)", "equivalent_wavevectors": 2, "frequency_cm-1": 30, "speed_km_per_s": 5.8, "lifetime_ps": 27, "percent_of_heat": 1.7}, {"branch": 3, "at": "q = (0, 1/5, 1/17)", "equivalent_wavevectors": 4, "frequency_cm-1": 41, "speed_km_per_s": 5.0, "lifetime_ps": 18, "percent_of_heat": 1.6}, {"branch": 1, "at": "q = (1/9, 1/5, 1/17)", "equivalent_wavevectors": 8, "frequency_cm-1": 27, "speed_km_per_s": 2.9, "lifetime_ps": 28, "percent_of_heat": 1.5}], "heat_capacity_weighted_anharmonic_linewidth_percent_of_frequency": 3.5, "cubic_forces_at_classical_thermal_displacements_percent_of_harmonic": 29, "four_phonon_percent_of_heat_carrying_phonons_scattering": 11, "tunnelling_percent_of_conductivity": 8}, "ground_state": {"method": "r²SCAN+rVV10", "program": "dft", "energy_above_hull_meV_per_atom": 31, "magnetic_order": "none"}, "notes_on_the_results": {"notes": ["The conductivity would be 12% higher without four-phonon scattering, and unchanged in the relaxation-time approximation.", "Our own correction for the longest sound waves, which phono3py's mesh samples poorly, gives 9% of the conductivity.", "The grains' walls are taken to scatter every phonon. The conductivity in grains includes 0.25 W/(m K) of tunnelling, which was calculated again with the walls' scattering added to the modes' widths. The values by axis within one grain include tunnelling.", "Tunnelling isn't calculated again for the mean values without four-phonon scattering and with one isotope of each element, but is held at 0.25 W/(m K).", "By the fitted force constants, the lowest optical mode at Γ is 88 cm⁻¹, moving the atoms mostly along a, with 49% of its kinetic energy on Ca, 26% on Sn and 25% on S (13% on S2 and 12% on S1); and the lowest mode of the waves that double the cell, at the zone-boundary point q = (1, 0, 0) ≡ (0, 1, 0), is 15 cm⁻¹, with 62% of its kinetic energy on Ca and 38% on S (27% on S2 and 11% on S1). Under 40 cm⁻¹ the fit can be off by tens of cm⁻¹, and can hide a weak instability. A mode can be low because its atoms are heavy, so these shares needn't show which atom is held most loosely.", "In its harmonic spectrum, by frozen waves, a mode at Γ or on the zone's boundary is too soft, beside the calculation's noise, to be sure of its frequency or that it's real.", "The remaining notes are on the crystal's structure and ground state.", "Another structure of this formula, one from the Materials Project in space group Pbam, lies 13 meV per atom below the crystal.", "Another structure of this formula, one from the Materials Project in space group Pnma, lies 9 meV per atom below the crystal."]}, "run_times": {"this_property": ["Drawing of randomly displaced supercells: 1 s on 4 vCPUs (AMD EPYC).", "r²SCAN+rVV10 single point, 86 runs: from 3 s (28 atoms, 12 k-points) to 30 s (35 atoms, 32 k-points) on 16 vCPUs, summing to 11 min.", "r²SCAN+rVV10 single point, 66 runs: from 6 s (21 atoms, 2×2×2 k-mesh) to 18 s (28 atoms, 2×2×2 k-mesh) on 4 vCPUs, summing to 13 min.", "r²SCAN DFPT permittivity and Born charges with their ground state (7 atoms, 120 k-points, further k-points of its own for the field's response): 31 s on 4 vCPUs (Intel Xeon 6975P-C).", "phono3py and FourPhonon, phonon Boltzmann transport with three-phonon scattering and randomly sampled four-phonon processes, after a fit of force constants to given forces (7 atoms, 1,530 three-phonon q-points): 4.0 min on 16 vCPUs (AMD EPYC).", "Together these used 4.9 vCPU-hours."]}}